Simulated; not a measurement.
{"formula": "La2YGaO", "space_group": "P4/mmm", "property": "plasma frequency and Fermi velocity", "method": {"name": "r²SCAN", "program": "The DFT code and BoltzTraP2 26.3.1", "known_error": "In our tests on 28 metals, its plasma frequencies missed the measured ones by 13% in the median and were mostly too high, most of all in the magnets Fe and FeSn, at 1.7 and 2.6 times the measured."}, "notes": ["BoltzTraP2 interpolated the bands from 165 irreducible k-points. The sums over the Fermi surface are at 300 K, without spin–orbit coupling. The plasma frequency is Drude's, unscreened. All electrons are taken to have one mean free path λ, which isn't calculated. Correlations that make electrons heavier are left out."], "values": {"plasma_frequency_eV": 3.83, "rms_fermi_velocity_1e5_m_per_s": 4.66, "resistivity_times_mean_free_path_1e-16_ohm_m2": 16.2}, "structure": {"cell": {"a": 5.031, "c": 4.693}, "sites": [["La", "2e", 0, 0.5, 0.5], ["Y", "1a", 0, 0, 0], ["Ga", "1c", 0.5, 0.5, 0], ["O", "1b", 0, 0, 0.5]], "relaxed_in": "r²SCAN", "starting_structure": "a calculated one from the Alexandria database"}, "ground_state": {"method": "r²SCAN", "program": "dft", "energy_above_hull_meV_per_atom": 100, "magnetic_order": "none"}, "notes_on_the_results": {"notes": ["On their own k-mesh, these sums have 0.61 states per eV and atom at the Fermi level.", "The resistivity times λ is 16.3 × 10⁻¹⁶ Ω m² in the ab plane and 15.9 along c, with a harmonic mean of 16.2."]}, "run_times": {"this_property": ["r²SCAN single point with band energies, 3 runs (5 atoms, 360 k-points): from 10 s (bands at 70 k-points) to 19 s (bands at 320 k-points) on 4 vCPUs (Intel Xeon), summing to 42 s.", "BoltzTraP2, band interpolation and Boltzmann transport, 2 runs (5 atoms, 6 bands): 3 s (165 irreducible k-points) and 4 s (70 irreducible k-points) on 4 vCPUs (AMD EPYC).", "Together these used 3.3 vCPU-minutes."]}}